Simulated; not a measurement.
{"formula": "Sc2HfTe4", "space_group": "C2/m", "property": "Bader charges", "method": {"name": "r²SCAN+rVV10, with Bader's analysis of the density", "program": "our DFT code", "known_error": "In our tests on over 100 crystals, our DFT code's and VASP's mean charges of an element differed by 0.01 e in the median, and by about 0.3 e at most, in perchlorates, where our DFT code's match a calculation with all the electrons."}, "notes": ["A Bader charge is not an oxidation state: in a salt it's usually smaller, and in an alloy it also counts how the atoms share the space.", "Our own script averages the atoms' charges, and gives any maximum of the density on a bond between two like atoms of a non-metal or metalloid to those atoms.", "Electrons between the atoms, as in an electride, count as an atom's unless the density has a maximum there.", "The values leave out spin–orbit coupling."], "values": {"mean_charges_e": {"Sc": 1.58, "Hf": 1.49, "Te": -1.16}, "mean_basin_volumes_Å3": {"Sc": 12.0, "Hf": 16.2, "Te": 38.6}}, "structure": {"cell": {"a": 14.907, "b": 4.108, "c": 7.251, "beta": 118.76}, "sites": [["Sc", "4i", 0.2484, 0, 0.2252], ["Hf", "2a", 0, 0, 0], ["Te", "4i", 0.1154, 0, 0.7773], ["Te", "4i", 0.3747, 0, 0.7019]], "relaxed_in": "r²SCAN+rVV10", "starting_structure": "a calculated one from the Alexandria database"}, "ground_state": {"method": "r²SCAN+rVV10", "program": "our DFT code", "energy_above_hull_meV_per_atom": 24, "magnetic_order": "none"}, "run_times": {"this_property": ["Our DFT code, r²SCAN+rVV10 single point with Bader charges (7 atoms, 480 k-points): 15 s on 16 vCPUs (AMD EPYC)."]}}